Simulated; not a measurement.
{"material": "amorphous SiO₂/largely crystalline HfO₂ with an oxide layer of 50% Ce and 50% Zr", "family": "dipole layers between amorphous silica and largely crystalline hafnia", "design": {"dopant": "Ce", "codopant": "Zr", "share": 50}, "added_cations_1e14_per_cm2": {"Ce": 3.63, "Zr": 3.63}, "method": "Learned potentials made this structure. NEP89 quenched the two films, and PET-MAD relaxed them, and then, with every mass set to 25 u, melted the middle of the stack at 5000 K, held it at 3200 K for 4.5 ps, cooled it to 1400 K in 9 ps and then to 100 K, and relaxed it. r²SCAN in our DFT code at 500 eV (PAW, Γ point, dipole correction) then relaxed it for up to 12 steps, towards 0.12 eV/Å. Atoms tagged 0 stayed where the potentials put them, and those tagged 2 moved as one body. The undoped stacks' and crystalline oxides' values were calculated beforehand in our DFT code, with the same PAW files. A threshold shift is the vacuum step of a blank, which is the same stack with a layer of HfO₂, less this stack's.", "check_against_measurements": {"summary": "This method missed its check against measured shifts twice. At first, against the stack with no layer, only three of La, Al, Y, Mg and Sc had the right sign, where four were asked. The blank was brought in after that, and Ti, Ta, Sr and three lanthanides were tried, the last with Y standing in for them in the melt. Differences between layers were then 0.32 V off (root mean square), where 0.25 was allowed and predicting no change gives 0.44. Against the blank, ten of the 11 shifts were too negative, and two of the three measured as positive weren't reproduced. The most negative shift was about twice the largest reported for it, and for the four new elements with negative measured shifts, differences were no better than predicting none. So the check supports a large change's direction, and not its size. Most measured doses are unknown, and two values are inferred from abstracts. The other elements, and the gap, thickness and energy, are unchecked.", "properties": {"threshold shift": {"bar": "missed, with differences between layers 0.32 V off, where 0.25 was allowed and predicting no change gives 0.44, and two of three measured positive shifts not reproduced", "least_change_taken_as_resolved": "0.75 V"}}}, "limits": "There is no silicon channel, gate metal or fixed charge, and the layer was put at the interface by hand. The potentials have no explicit long-range electrostatics. PET-MAD's energies favour large dipoles more than r²SCAN's do, so it probably exaggerates differences between layers. The slab's free faces can set its gap. The melt's height is fixed by an assumed volume for each oxide, which the added thickness mostly repeats.", "zero_of_the_shifts": "The blank only adds HfO₂ to HfO₂, which should shift nothing, yet its vacuum step lies 0.26 ± 0.05 V from that of the stack with no layer, for an unknown cause. So the zero of these shifts is unsure by about that much, and those from the blank were mostly more negative than the measured ones.", "cells": 124, "threshold_shift_V": {"mean": -0.404, "standard_error": 0.06}, "added_thickness_angstrom": {"mean": 2.827, "standard_error": 0.022}, "slab_gap_r2SCAN_plus_HSE06_opening_eV": {"mean": 2.745, "standard_error": 0.054}, "energy_per_cation_from_crystalline_oxide_eV": {"mean": 0.473, "standard_error": 0.033}, "single_cells_shifts_V": [0.87, -0.67, -0.46, -0.14, -0.75, -0.79, -0.41, -1.07, -1.19, -0.4, -1.29, -0.1, -0.96, 0.46, 0.04, -1.46, -0.55, -0.07, -0.15, -0.61, -1.46, 0.09, 0.15, -0.08, -1.43, 1.47, -0.48, -0.24, -0.53, -0.11, -1.19, -0.33, -0.28, 0.15, -0.75, -0.7, -0.21, -1.2, -0.5, -0.67, -0.01, -1.23, -0.38, -0.93, 0.13, -0.38, 0.24, -0.54, 0.27, -0.02, -0.22, -0.49, 0.5, 0.73, -0.56, -0.27, 0.39, -1.25, -0.31, 0.18, 0.93, 0.36, 0.26, 0.41, 1.12, -0.88, -0.86, 0.15, -0.51, 1.3, 0.04, -1.81, -2.16, 0.11, -0.73, -0.3, -0.6, -0.06, -0.75, -0.37, -0.64, 0.26, -0.7, 0.29, -0.26, -0.73, -0.85, 0.46, 0.08, 0.35, -0.14, -0.3, -0.51, -1.22, -0.14, -0.85, -0.86, -1.59, -2.04, 0.49, -0.93, -0.55, -0.9, -0.17, -0.47, 0.26, -1.12, -0.55, -1.49, -1.73, -1.13, -0.0, -0.4, -0.12, -0.25, -0.86, -0.86, -0.21, -1.01, 0.76, -0.26, -1.32, -0.43, -0.94], "report": "Means over 124 cells, each ± its standard error. Learned potentials melted, quenched and relaxed them, and r²SCAN relaxed their middles further.\nLeft out: 2 because the gap was under 0.2 eV; 1 because an atom of the melt reached an outer face; 1 because the run crashed or passed its time limit.\nThreshold shift from the blank: −0.40 ± 0.06 V. Single cells scatter by 0.66 V, with quartiles of −0.85, −0.40 and +0.01 V.\nThat is a dipole of −0.15 ± 0.02 D for each added cation, counted positive where the hafnia's side is positive.\nFrom the stack with no layer, the shift would be −0.14 ± 0.06 V. The check against measurements didn't settle which zero is better.\nFormal ionic charges on the same atoms, with no electronic screening, would give −1.74 ± 0.31 V from the blank.\nIn 4 of the cells, HSE06 at fixed atoms moves the shift by −0.01 ± 0.02 V. That isn't included.\nNo measured shift was compared for Ce.\nNo measured shift was compared for Zr.\nCe: effective coordination number 4.9, with Ce–O bonds of 2.22 Å. Of its oxygens, 35% also bind Si and 55% Hf. Its depths have a standard deviation of 2.2 Å.\nZr: effective coordination number 5.2, with Zr–O bonds of 2.08 Å. Of its oxygens, 34% also bind Si and 55% Hf. Its depths have a standard deviation of 1.9 Å.\nAgainst the stack with no layer, Si–O–Si bridges change by −2.6 ± 0.2 a cell, and oxygens on just one Si by +5.3 ± 0.4. Against the blank, whose HfO₂ itself opens about two bridges, they change by −0.5 ± 0.2 and +1.2 ± 0.4.\nThickness added to the stack with no layer: +2.83 ± 0.02 Å. The melt was held 2.83 Å taller, by an assumed 39.0 Å³ for each added cation with its oxygen, so this thickness mostly repeats an input.\nGap of the whole slab: 2.74 ± 0.05 eV, against 5.09 in the blank. It is r²SCAN's mean of 1.29 eV, plus the 1.46 eV that HSE06 adds in 4 of the cells.\nIn r²SCAN the highest filled state lies 94% on O, with 43% in the two unmelted outer layers. In r²SCAN the lowest empty state lies 95% on Ce, with 0% in the two unmelted outer layers. A state's shares are as our DFT code divides it among the atoms, and another division would give other shares.\nEnergy to take in a cation from CeO₂ (space group 225, relaxed in r²SCAN in VASP) and ZrO₂ (space group 14, relaxed in r²SCAN in VASP): +0.47 ± 0.03 eV. It includes what the fast quench leaves in the glass.\nr²SCAN's root mean square force on the melted atoms was 0.25 eV/Å before it relaxed them. The largest force left in a cell has a median of 0.10 eV/Å, and is at most 3.49.", "run_times": ["melt and quench of 2 cells with the learned potential PET-MAD, 64 runs (168 atoms): 3,961 to 6,236 s each on 4 vCPUs (AMD EPYC, Intel Xeon).", "r²SCAN relaxation in our DFT code, 126 runs (168 atoms): 419 to 7,261 s each on 16 vCPUs (AMD EPYC, Intel Xeon).", "HSE06 single point in our DFT code, 4 runs (168 atoms): 572 to 2,660 s each on 16 vCPUs (AMD EPYC, Intel Xeon).", "r²SCAN relaxation in our DFT code, with no result as it passed its time limit: 21,604 s on 16 vCPUs (AMD EPYC)."]}